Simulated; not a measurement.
{"formula": "C16H17N3O4", "space_group": "P-1", "property": "point defect", "of": {"defect": "F on O's site", "site": ["O", "2i", 0.469, 0.3896, 0.6815]}, "method": {"name": "HSE06 supercell at one k-point, with the atoms held where r²SCAN+rVV10 left them after a search in PBEsol, and corrected for its size", "program": "VASP 6.6.1, with our DFT code for the band gap and the permittivities, and pydefect 0.10.1 for the correction"}, "notes": ["Only the nearest neighbours are listed, so longer bonds may be left out."], "caution": "Some of these results are doubtful; see the notes after them.", "structure": {"cell": {"a": 6.433, "b": 10.534, "c": 11.297, "alpha": 75.4, "beta": 85.52, "gamma": 75.97}, "sites": [["C", "2i", 0.0132, 0.2473, 0.4899], ["C", "2i", 0.0337, 0.4007, 0.1616], ["C", "2i", 0.0885, 0.3145, 0.5696], ["C", "2i", 0.0944, 0.0823, 0.3674], ["C", "2i", 0.0974, 0.746, 0.9798], ["C", "2i", 0.1161, 0.2192, 0.0563], ["C", "2i", 0.1223, 0.8887, 0.6577], ["C", "2i", 0.1196, 0.4701, 0.2389], ["C", "2i", 0.1609, 0.1511, 0.4412], ["C", "2i", 0.1796, 0.5669, 0.874], ["C", "2i", 0.1792, 0.2948, 0.1254], ["C", "2i", 0.2042, 0.7223, 0.5407], ["C", "2i", 0.2434, 0.6402, 0.9453], ["C", "2i", 0.2708, 0.0999, 0.0268], ["C", "2i", 0.2718, 0.7893, 0.6151], ["C", "2i", 0.4533, 0.7391, 0.2387], ["H", "2i", 0.1481, 0.8037, 0.0347], ["H", "2i", 0.1904, 0.4396, 0.7034], ["H", "2i", 0.2068, 0.0062, 0.3312], ["H", "2i", 0.2611, 0.3009, 0.5771], ["H", "2i", 0.2489, 0.0908, 0.9347], ["H", "2i", 0.246, 0.0073, 0.0907], ["H", "2i", 0.2968, 0.4858, 0.8474], ["H", "2i", 0.329, 0.1282, 0.4634], ["H", "2i", 0.3172, 0.6453, 0.5057], ["H", "2i", 0.3432, 0.2694, 0.1556], ["H", "2i", 0.2863, 0.7812, 0.2609], ["H", "2i", 0.4087, 0.6144, 0.9734], ["H", "2i", 0.4356, 0.1047, 0.0366], ["H", "2i", 0.4368, 0.7637, 0.643], ["H", "2i", 0.4653, 0.7331, 0.1428], ["H", "2i", 0.4484, 0.1933, 0.7508], ["H", "2i", 0.4363, 0.5525, 0.3098], ["O", "2i", 0.0635, 0.0492, 0.7701], ["O", "2i", 0.3143, 0.4524, 0.2514], ["O", "2i", 0.3919, 0.9519, 0.7352], ["O", "2i", 0.469, 0.3896, 0.6815], ["N", "2i", 0.0266, 0.4481, 0.7019], ["N", "2i", 0.0491, 0.6122, 0.3716], ["N", "2i", 0.197, 0.9674, 0.7265]], "relaxed_in": "r²SCAN+rVV10", "starting_structure": "a measured one from the Crystallography Open Database"}, "values": {"host_band_gap_eV": 2.6, "stable_charges": [1, 0], "further_charges_may_be_stable": true, "transition_levels": [{"charges": "+1/0", "above_valence_band_eV": null, "below_conduction_band_eV": null}]}, "ground_state": {"method": "r²SCAN+rVV10", "program": "our DFT code", "energy_above_hull_meV_per_atom": 289, "magnetic_order": "none"}, "notes_on_the_results": {"notes": ["Charges from +1 to −1 were calculated, in a supercell of 160 atoms whose images lie 10.9 Å apart. There, at one mean-value k-point, away from Γ, VASP relaxed eleven defect structures with PBEsol, and then, with r²SCAN+rVV10, the best at each charge that the defect held. A relaxation stops, often at its first step in the second functional, once it is predicted to gain under 4 meV more in the first or 8 meV in the second, and that gain is counted. One that runs out of steps may have up to 50 meV left. The size correction (after Kumagai and Oba) uses a static permittivity of 2.8 to 5.5 by axis. Of three sites it is on the one that is lowest at a charge of +1, by 0.56 and 1.05 eV in PBEsol. Its other charges were started only there, and on another site its levels may differ. Of the four sites that O has, only three were calculated.", "VASP then ran HSE06 on two of the defect's structures and on the perfect cell, with the atoms held. Those are the states that were stable in r²SCAN or might become so, and the hybrid hasn't tested any other charge. The valence-band top is the perfect cell's highest level, moved by r²SCAN's step from its k-point to the true top, and the gap of 2.6 eV is HSE06's by our DFT code.", "As the Fermi level rises through the gap, the defect's charge goes from +1 to 0. (+1/0) isn't settled: at a charge of 0, no state was found that holds its electron, but with a calculated band mass of 3.6 free-electron masses that would be bound too tightly for a hydrogen-like model. It isn't known whether the defect can turn negative.", "Counting from the valence-band top, the study from r²SCAN+rVV10's energies, in the same gap, has (+1/0) not settled.", "At a charge of +1, it has 1 C at 1.44 Å, where O had 1 H at 0.99 Å and 1 C at 1.42 Å (of which 1 H is now 1.99 Å away), and one H atom has moved 1.0 Å away from the defect's site.", "In HSE06 some of the charge is in a band at a charge of 0, so that state is left out.", "At a charge of −1 the extra electrons spread widely from each of the search's usual starting structures that settled in PBEsol, whose conduction band lies too low. So three distorted starting structures were relaxed again at a k-point where that band lies 0.05 eV higher. None gave a settled structure with those electrons localised in the gap. A DX centre isn't ruled out.", "These further numbers aren't settled. A state at a charge of 0 isn't counted, since some of the charge is in a band. If it is counted, then by HSE06's own states, at +1 and 0, (+1/0) lies 0.41 eV below the conduction-band bottom. The energy of so spread an electron depends on the cell. At its one k-point, the perfect crystal's lowest empty level lies 0.00 eV above the conduction-band bottom, and the electron gains up to 0.09 eV by exchange with itself.", "HSE06 often makes so wide a gap too narrow, by a few tenths of an eV or, in the widest, by over 2 eV, so levels may lie further from one edge or both than is given, and one just inside the true gap may be missed.", "The remaining notes are on the crystal's structure and ground state.", "Its volume ends 9% smaller than in the measured structure from which it began. The calculation leaves out thermal and zero-point expansion.", "In our tests on crystals of molecules, so narrow a gap in r²SCAN+rVV10 was typically 25 to 40% narrower than HSE06's, which may itself be too narrow."], "on_the_method": {"known_error": "Twenty donors' levels were 0.13 eV from measured ones on average, but the eight deeper than 0.1 eV were 0.3 off and the worst 1.2."}}, "run_times": {"this_property": ["Our DFT code, r²SCAN single point, 2 runs (80 atoms): 12 s (16 k-points) and 54 s (72 k-points) on 16 vCPUs (Intel Xeon).", "Our DFT code, r²SCAN single point with band energies, 4 runs (80 atoms): from 9 s (16 k-points, bands at 15 k-points) to 22 s (16 k-points, bands at 89 k-points) on 16 vCPUs (AMD EPYC), summing to 61 s.", "Our DFT code, HSE06 single point with band energies (80 atoms, 12 k-points, bands at 2 k-points): 3.6 min on 32 vCPUs (Intel Xeon).", "Our DFT code, r²SCAN DFPT Γ-point phonons, permittivity and Born charges with their ground state (80 atoms, 24 k-points, further k-points of its own for the field's response): 4.1 min on 16 vCPUs (AMD EPYC).", "pydefect, finite-size charge corrections, 11 runs: 2 to 4 s each on 4 vCPUs, summing to 29 s.", "Its runs, timed or not, include those on the perfect crystal, and the semilocal search for the defect's structures."]}}